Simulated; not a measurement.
{"conductor": "CuAl2 (θ phase)", "space_group": "I4/mcm (140)", "shape": "a free-standing (110) film with both faces ending in Al that, as cut, lies 1.35 Å above the next layer, of Al", "atoms_in_the_bare_cut's_repeat": "Al6Cu2", "cover_on_the_upper_face": "N", "nominal_thickness_nm_at_r²SCAN's_lattice": 0.57, "series": ["The (110) films of CuAl2 (θ phase) with both faces ending in Al that, as cut, lies 1.35 Å above the next layer, of Al, with N on the upper face", "Covers on the 0.57 nm (110) film of CuAl2 (θ phase) with both faces ending in Al that, as cut, lies 1.35 Å above the next layer, of Al"], "about": "The ballistic conductance counts the channels that are open along the current, with the atoms at rest. It's the most that this perfect periodic structure could pass, with ideal contacts, and isn't a resistivity: a real line conducts far less once it's longer than a mean free path, and roughness can scatter its surface's states most.", "method": "Plane-wave PAW DFT in VASP, in r²SCAN, PBEsol and RPBE, at 450 eV, with the datasets N, Al and Cu, about 13 Å of vacuum and no dipole correction. The structure is r²SCAN's, and in PBEsol and RPBE it's scaled evenly to that method's own bulk volume, without being relaxed again. The self-consistent run, which gives the work function, has a Gaussian smearing of 0.06 eV, and k-points that span 60 Å or more. In its fixed potential we took the bands and their slopes at 904 k-points in r²SCAN, on a mesh that is 3 times as fine near the Fermi level. Our own script then continued each level linearly across its cell of that mesh, found the chemical potential at 300 K, and averaged the number of open channels over the electrons' energies. The bulk's values are calculated likewise, along the same direction. The nominal thickness is that of a layer that holds the conductor's atoms at the bulk's mean volume for an atom. The adsorption energy is over the bare film and half of a molecule of N2, at 0 K and with no zero-point energy, so a negative one binds. 1 fΩ m² is 10⁻¹⁵ Ω m², and one quantum is 77.5 µS.", "structure_found_by": "It's a flat cut through the crystal. It keeps r²SCAN's bulk lattice along its plane, in the shortest repeat. PBEsol relaxed all its atoms, both as cut and from a shaken start with no symmetry. The shaken one ended no lower, to within 5 meV, so r²SCAN then relaxed the other. Longer repeats and other packings weren't searched, so it needn't be the lowest form, and a real film might reconstruct or break up. One N atom in each repeat was then set on the upper face at 6 places in turn, and the whole film was shaken and relaxed in PBEsol. Those ended up to 0.04 eV apart, and r²SCAN relaxed the lowest, in any symmetry that it nearly had and that cost it no energy. It did the same for the next that was over 0.02 eV higher, and this is the lower of the two. Other coverages, other orders and starts beneath the face weren't tried. The cover has one atom in each repeat of the bare film, or 4.9 per nm². It's perfectly ordered, so it changes the bands but scatters nothing. Its atoms lie 4.8 Å apart, in rows that are 4.2 Å apart and run at 0° to [001] and 61° to [1-1-1]. r²SCAN's relaxation has 0.1 eV of smearing, and k-points that span 40 Å or more. With those it also tried a start with parallel moments and one with mixed signs. No moment of 0.1 μB stayed that lowers the cell by 3 meV, so the final runs start with no spin.", "tests": "Our sums gave free electrons' exact conductance within 1% in one, two and three dimensions, but they can miscount at a node or a small gap, usually upwards, unless the mesh there is very fine. Several metals' bulk conductances are within about 1% of those that a second code, our DFT code, gave by another method, and CoSi's and CuAl2's within 3%. A finer mesh moved most tested bulks' by at most about 1%. In seven films, of Cu, Ru, Mo, NiAl, MoP, CoSi and NbAs, a cutoff of 600 eV, 5 Å more vacuum, denser k-points or a finer mesh for the bands moved r²SCAN's conductance by at most 1.1%, its excess energy by 0.4% and its work function by 0.03 eV (0.7%). ", "lab_check": "The conductance hasn't been checked against measurements. The work functions missed our check, on 24 clean faces of ten elements, in films of 1.5 nm or more, against Derry, Kern and Worth's recommended values (as arXiv:1902.07811 quotes them). On average r²SCAN's were 0.28 eV (5.9%) off, PBEsol's 0.20 eV (4.2%) and RPBE's 0.41 eV (8.7%), mostly too low, where our mark was 5%. Their changes between faces were 38 to 43% off, against a mark of 35%, though about 89% had the right sign.", "results": {"r²SCAN": {"ballistic_conductance_along": {"[001]": {"in_quanta_of_2e2_over_h_per_nm_of_width": 4.29, "per_area_of_the_cross_section_per_fOhm_m2": 0.588, "the_bulk's_per_fOhm_m2": 1.11, "over_the_bulk's": 0.527, "over_the_bare_film's": 0.68, "quanta_with_the_chemical_potential_shifted_by_eV": {"-0.2": 2.35, "-0.1": 3.37, "+0.1": 4.23, "+0.2": 3.5}, "conductivity_over_the_bulk's_if_all_states_had_one_lifetime": 0.221}, "[1-1-1]": {"in_quanta_of_2e2_over_h_per_nm_of_width": 5.94, "per_area_of_the_cross_section_per_fOhm_m2": 0.814, "the_bulk's_per_fOhm_m2": 0.955, "over_the_bulk's": 0.852, "over_the_bare_film's": 0.824, "quanta_with_the_chemical_potential_shifted_by_eV": {"-0.2": 3.09, "-0.1": 4.6, "+0.1": 5.51, "+0.2": 4.25}, "conductivity_over_the_bulk's_if_all_states_had_one_lifetime": 0.504}}, "density_of_states_at_the_chemical_potential_per_eV_and_atom_of_the_conductor": 0.559, "the_bulk's_density_of_states": 0.309, "mean_of_the_two_faces'_work_functions_eV": 4.3, "adsorption_energy_eV_per_atom": -0.96}, "PBEsol": {"lengths_scaled_by": 1.0025, "ballistic_conductance_along": {"[001]": {"in_quanta_of_2e2_over_h_per_nm_of_width": 4.28, "per_area_of_the_cross_section_per_fOhm_m2": 0.585, "the_bulk's_per_fOhm_m2": 1.14, "over_the_bulk's": 0.512, "over_the_bare_film's": 0.628, "quanta_with_the_chemical_potential_shifted_by_eV": {"-0.2": 2.19, "-0.1": 3.26, "+0.1": 4.23, "+0.2": 3.48}, "conductivity_over_the_bulk's_if_all_states_had_one_lifetime": 0.206}, "[1-1-1]": {"in_quanta_of_2e2_over_h_per_nm_of_width": 5.99, "per_area_of_the_cross_section_per_fOhm_m2": 0.819, "the_bulk's_per_fOhm_m2": 0.983, "over_the_bulk's": 0.833, "over_the_bare_film's": 0.764, "quanta_with_the_chemical_potential_shifted_by_eV": {"-0.2": 2.96, "-0.1": 4.64, "+0.1": 5.47, "+0.2": 4.27}, "conductivity_over_the_bulk's_if_all_states_had_one_lifetime": 0.495}}, "density_of_states_at_the_chemical_potential_per_eV_and_atom_of_the_conductor": 0.592, "the_bulk's_density_of_states": 0.327, "mean_of_the_two_faces'_work_functions_eV": 4.26, "adsorption_energy_eV_per_atom": -0.9}, "RPBE": {"lengths_scaled_by": 1.0202, "ballistic_conductance_along": {"[001]": {"in_quanta_of_2e2_over_h_per_nm_of_width": 4.32, "per_area_of_the_cross_section_per_fOhm_m2": 0.581, "the_bulk's_per_fOhm_m2": 1.13, "over_the_bulk's": 0.514, "over_the_bare_film's": 0.662, "quanta_with_the_chemical_potential_shifted_by_eV": {"-0.2": 2.09, "-0.1": 3.2, "+0.1": 4.09, "+0.2": 3.26}, "conductivity_over_the_bulk's_if_all_states_had_one_lifetime": 0.199}, "[1-1-1]": {"in_quanta_of_2e2_over_h_per_nm_of_width": 5.93, "per_area_of_the_cross_section_per_fOhm_m2": 0.797, "the_bulk's_per_fOhm_m2": 0.971, "over_the_bulk's": 0.821, "over_the_bare_film's": 0.798, "quanta_with_the_chemical_potential_shifted_by_eV": {"-0.2": 2.81, "-0.1": 4.7, "+0.1": 5.31, "+0.2": 4.05}, "conductivity_over_the_bulk's_if_all_states_had_one_lifetime": 0.484}}, "density_of_states_at_the_chemical_potential_per_eV_and_atom_of_the_conductor": 0.614, "the_bulk's_density_of_states": 0.335, "mean_of_the_two_faces'_work_functions_eV": 4.14, "adsorption_energy_eV_per_atom": -0.53}}, "agreement_on_the_conductance_per_area": {"[001]": {"range_across_methods_as_percent_of_their_mean": 1, "it_is": "below the bulk's in every method"}, "[1-1-1]": {"range_across_methods_as_percent_of_their_mean": 3, "it_is": "below the bulk's in every method"}}, "inside_the_film": {"about": "In r²SCAN. The shares of the conductance along [001] weigh each state by its projections on the atoms' spheres, which favour d orbitals.", "layers": 5, "spacings_of_the_top_layers_in_the_bulk_and_here_A": [[1.349, 1.333], [0.77, 0.855], [0.77, 1.046]], "the_cover": {"atoms_per_nm2": 4.9, "height_over_the_conductor's_highest_atom_A": 0.05, "bonds_within_1.25_times_its_shortest_A": {"Al": [1.81, 1.81, 1.84]}, "percent_of_the_conductance": 11.4}, "percent_of_the_conductance_by_layer_from_the_top": [["Al2", 15.7], ["Al", 4.6], ["Cu2", 40.2], ["Al", 8.4], ["Al2", 19.7]]}, "structure_in_r²SCAN": {"repeat_A": [[4.7938, 0.0, 0.0], [2.3969, 4.2391, 0.0]], "currents'_directions": {"[001]": [1.0, 0.0, 0.0], "[1-1-1]": [0.492, -0.87, 0.0]}, "atoms_A": [["Al", 2.184, 3.645, 7.678], ["Al", 2.184, 0.933, 7.678], ["Al", 4.68, 2.289, 8.728], ["Cu", 5.872, 4.558, 9.775], ["Cu", 3.475, 4.259, 9.775], ["Al", 2.225, 2.289, 10.629], ["Al", 4.839, 3.826, 11.962], ["Al", 0.045, 0.752, 11.962], ["N", 5.797, 2.289, 12.007]]}, "run_times": ["r²SCAN relaxation of a bulk crystal, in VASP, 4 runs (1 to 6 atoms): 12 to 274 s each on 16 vCPUs (AMD EPYC).", "r²SCAN bands of a bulk crystal, in VASP (6 atoms): 454 s on 32 vCPUs (AMD EPYC).", "PBEsol relaxation of a bulk crystal, in VASP, 4 runs (1 to 6 atoms): 6 to 126 s each on 16 vCPUs (AMD EPYC).", "PBEsol bands of a bulk crystal, in VASP (6 atoms): 163 s on 32 vCPUs (AMD EPYC).", "RPBE relaxation of a bulk crystal, in VASP, 4 runs (1 to 6 atoms): 6 to 134 s each on 16 vCPUs (AMD EPYC).", "RPBE bands of a bulk crystal, in VASP (6 atoms): 176 s on 32 vCPUs (Intel Xeon).", "PBEsol relaxation of a film, in VASP, 10 runs (8 to 9 atoms): 75 to 1,380 s each on 16 vCPUs (AMD EPYC, Intel Xeon).", "r²SCAN relaxation of a film, in VASP, 3 runs (8 to 9 atoms): 445 to 1,033 s each on 16 vCPUs (AMD EPYC).", "r²SCAN single point of a film, in VASP, 7 runs (8 to 9 atoms): 288 to 981 s each on 16 vCPUs (AMD EPYC, Intel Xeon).", "r²SCAN bands of a film, in VASP, 2 runs (8 to 9 atoms): 3,204 to 3,696 s each on 16 vCPUs (Intel Xeon).", "r²SCAN single point of a bulk crystal, in VASP, 2 runs (1 to 6 atoms): 20 to 382 s each on 16 vCPUs (AMD EPYC).", "PBEsol bands of a film, in VASP, 2 runs (8 to 9 atoms): 1,543 to 1,707 s each on 16 vCPUs (AMD EPYC, Intel Xeon).", "PBEsol single point of a bulk crystal, in VASP, 2 runs (1 to 6 atoms): 5 to 424 s each on 16 vCPUs (AMD EPYC).", "RPBE bands of a film, in VASP, 2 runs (8 to 9 atoms): 1,400 to 1,444 s each on 16 vCPUs (Intel Xeon).", "RPBE single point of a bulk crystal, in VASP, 2 runs (1 to 6 atoms): 37 to 441 s each on 16 vCPUs (AMD EPYC).", "PBEsol relaxation of a film, in VASP, which ended unfinished, 3 runs (9 atoms): 1,454 to 1,811 s each on 16 vCPUs (AMD EPYC, Intel Xeon).", "r²SCAN relaxation of a molecule, in VASP, 2 runs (2 atoms): 21 to 35 s each on 16 vCPUs (AMD EPYC).", "r²SCAN single point of a molecule, in VASP (2 atoms): 20 s on 16 vCPUs (AMD EPYC).", "PBEsol single point of a film, in VASP (8 atoms): 132 s on 16 vCPUs (AMD EPYC).", "PBEsol relaxation of a molecule, in VASP, 2 runs (2 atoms): 8 to 25 s each on 16 vCPUs (AMD EPYC, Intel Xeon).", "PBEsol single point of a molecule, in VASP (2 atoms): 11 s on 16 vCPUs (AMD EPYC).", "RPBE single point of a film, in VASP (8 atoms): 136 s on 16 vCPUs (AMD EPYC).", "RPBE relaxation of a molecule, in VASP, 2 runs (2 atoms): 7 to 18 s each on 16 vCPUs (AMD EPYC, Intel Xeon).", "RPBE single point of a molecule, in VASP (2 atoms): 19 s on 16 vCPUs (AMD EPYC)."]}